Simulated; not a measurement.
{"formula": "Tl3Ca2PaS6", "space_group": "C2/m", "property": "Bader charges", "method": {"name": "r²SCAN+rVV10, with Bader's analysis of the density", "program": "our DFT code", "known_error": "In our tests on over 100 crystals, our DFT code's and VASP's mean charges of an element differed by 0.01 e in the median, and by about 0.3 e at most, in perchlorates, where our DFT code's match a calculation with all the electrons."}, "notes": ["A Bader charge is not an oxidation state: in a salt it's usually smaller, and in an alloy it also counts how the atoms share the space.", "Our own script averages the atoms' charges, and gives any maximum of the density on a bond between two like atoms of a non-metal or metalloid to those atoms.", "The values leave out spin–orbit coupling.", "The remaining notes are on the crystal's structure and ground state.", "Few compounds of Pa have been made, so a missing competing phase is likelier than usual.", "The gap in r²SCAN+rVV10 is typically 20 to 30% too narrow, by our tests.", "With spin–orbit coupling a gap in r²SCAN+rVV10 is usually too narrow, so it needn't be nearer the real one than the gap without."], "structure": {"cell": {"a": 7.016, "b": 12.118, "c": 7.759, "beta": 107.28}, "sites": [["Tl", "2a", 0, 0, 0], ["Tl", "4g", 0, 0.3296, 0], ["Ca", "4h", 0, 0.1661, 0.5], ["Pa", "2d", 0, 0.5, 0.5], ["S", "4i", 0.2562, 0, 0.7069], ["S", "8j", 0.2232, 0.3437, 0.7]], "relaxed_in": "r²SCAN+rVV10", "starting_structure": "a calculated one from the Alexandria database"}, "values": {"mean_charges_e": {"Tl": 0.61, "Ca": 1.52, "Pa": 2.33, "S": -1.2}, "mean_basin_volumes_Å3": {"Tl": 29.8, "Ca": 13.4, "Pa": 18.6, "S": 30.0}}, "ground_state": {"method": "r²SCAN+rVV10", "program": "our DFT code", "energy_above_hull_meV_per_atom": 0, "magnetic_order": "none"}, "run_times": {"this_property": ["Our DFT code, r²SCAN+rVV10 single point with Bader charges (12 atoms, 135 k-points): 17 s on 16 vCPUs (Intel Xeon)."]}}